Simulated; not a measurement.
{"formula": "Li13P4N10Cl3", "space_group": "Fm-3m", "property": "phonon spectrum", "method": {"name": "harmonic phonons by finite displacements in r²SCAN", "program": "Our DFT code for the forces and phonopy 4.13 for the interpolation, with our own scripts for the force constants and sums", "known_error": "In our tests of r²SCAN, 11 of 136 crystals with a measured structure had an imaginary mode, and in 7 crystals whose lowest mode was at 20i to 73i cm⁻¹, VASP's lay within 9 cm⁻¹ of it."}, "notes": ["The force constants are from frozen waves at 3 distinct wavevectors, on a superlattice that is at least 19 Å across.", "The LO–TO splitting is from Born charges and ε∞ found by perturbation theory in our DFT code with r²SCAN.", "The zone's boundary is listed only where a wave doubles the cell.", "The dispersion's lines are in the reciprocal axes of the conventional cell, and run from Γ up to the wave that doubles the primitive cell. A point with * is interpolated, which is least sure for the lowest branches, and can make a real mode imaginary. At ζ = 0 the longitudinal modes have their shift for that direction. Only the lowest and the highest modes are listed, and … stands for the rest.", "A negative frequency is an imaginary one.", "The remaining notes are on the crystal's structure and ground state.", "The gap in r²SCAN is typically 20 to 30% too narrow, by our tests."], "caution": "Some of these results are doubtful; see the notes after them.", "values": {"has_imaginary_modes": true, "most_imaginary_frequency_cm-1": -48, "most_imaginary_at": "Γ", "highest_frequency_cm-1": 1177, "optical_frequencies_at_gamma_cm-1": [-48, -48, -48, 93, 93, 93, 101, 101, 101, 110, 110, 110, 118, 118, 132, 132, 132, 134, 134, 134, 161, 161, 161, 168, 168, 168, 176, 176, 176, 178, 178, 178, 181, 181, 181, 183, 183, 184, 184, 184, 184, 192, 196, 196, 196, 197, 197, 201, 201, 201, 206, 206, 206, 219, 219, 219, 231, 264, 264, 264, 275, 275, 275, 281, 281, 303, 303, 304, 304, 304, 304, 304, 304, 309, 311, 311, 311, 325, 325, 325, 366, 366, 371, 371, 371, 391, 391, 391, 396, 396, 399, 399, 399, 399, 399, 399, 418, 418, 426, 426, 426, 431, 431, 431, 437, 437, 437, 438, 438, 448, 467, 467, 467, 482, 482, 482, 482, 490, 490, 490, 505, 505, 507, 527, 527, 527, 550, 550, 550, 564, 564, 564, 576, 577, 577, 584, 584, 584, 646, 646, 646, 653, 653, 653, 658, 757, 757, 757, 800, 800, 800, 804, 808, 814, 814, 868, 868, 868, 869, 869, 871, 871, 871, 988, 988, 988, 998, 998, 998, 1083, 1083, 1083, 1114, 1114, 1114, 1121, 1177], "frequencies_at_zone_boundary_cm-1": {"X": [-42, 61, 61, 79, 79, 87, 87, 87, 88, 88, 96, 100, 100, 107, 112, 112, 112, 116, 135, 136, 136, 136, 136, 138, 146, 147, 152, 155, 164, 164, 166, 166, 168, 168, 177, 177, 184, 187, 188, 188, 188, 191, 191, 194, 194, 197, 197, 206, 210, 210, 210, 211, 216, 217, 217, 225, 235, 238, 238, 245, 249, 249, 263, 263, 271, 281, 285, 285, 291, 293, 293, 296, 296, 299, 306, 311, 316, 318, 324, 324, 334, 342, 342, 350, 350, 350, 358, 369, 380, 385, 394, 395, 396, 400, 400, 400, 401, 401, 412, 412, 422, 423, 423, 427, 429, 435, 435, 441, 441, 444, 451, 451, 459, 460, 460, 470, 470, 484, 484, 486, 491, 491, 510, 510, 516, 519, 527, 527, 531, 538, 538, 542, 546, 564, 577, 577, 577, 583, 583, 591, 643, 643, 646, 652, 652, 653, 658, 665, 755, 756, 756, 804, 805, 805, 805, 813, 814, 842, 849, 863, 868, 870, 870, 870, 870, 871, 975, 987, 987, 1005, 1005, 1022, 1062, 1081, 1081, 1112, 1112, 1135, 1153, 1177], "L": [33, 50, 50, 56, 71, 71, 98, 98, 99, 99, 104, 110, 112, 112, 116, 116, 126, 129, 130, 130, 134, 134, 134, 142, 150, 150, 154, 154, 160, 160, 162, 172, 172, 172, 174, 174, 174, 175, 175, 176, 179, 196, 196, 196, 196, 196, 196, 199, 202, 202, 213, 213, 215, 215, 217, 225, 225, 226, 227, 251, 253, 253, 266, 266, 267, 278, 278, 278, 289, 289, 292, 292, 296, 308, 310, 310, 316, 317, 341, 344, 344, 352, 352, 356, 356, 359, 359, 363, 363, 368, 389, 397, 401, 401, 401, 401, 402, 410, 410, 415, 416, 416, 419, 419, 427, 427, 431, 437, 437, 444, 456, 456, 465, 467, 467, 470, 474, 477, 477, 478, 478, 492, 502, 512, 512, 525, 525, 526, 526, 532, 558, 558, 558, 558, 565, 578, 578, 589, 591, 591, 619, 630, 647, 647, 650, 650, 670, 673, 772, 772, 772, 772, 790, 796, 807, 807, 848, 848, 848, 848, 868, 869, 869, 870, 870, 871, 988, 988, 991, 1001, 1001, 1015, 1072, 1082, 1082, 1112, 1112, 1134, 1148, 1176]}, "dispersion_cm-1": {"(ζ, 0, 0)": {"ζ = 0": [-48, -48, -48, 0, 0, 0, 93, 93, 93, 101, 101, 110, 110, 110, 118, 118, 120, 132, 132, 132, 134, 134, 134, 161, 161, 161, 168, 168, 168, 176, 176, 178, 178, 178, 181, 181, 181, "…", 1083, 1083, 1083, 1114, 1114, 1121, 1152, 1177], "ζ = 1/2*": [-45, 23, 23, 39, 39, 87, 87, 92, 95, 95, 95, 110, 111, 111, 117, 125, 125, 127, 128, 130, 134, 134, 138, "…", 1082, 1082, 1113, 1113, 1129, 1153, 1176], "ζ = 1": [-42, 61, 61, 79, 79, 87, 87, 87, 88, 88, 96, 100, 100, 107, 112, 113, 113, 116, 135, 136, 136, 136, 136, "…", 1081, 1081, 1112, 1112, 1135, 1153, 1177]}, "(ζ, ζ, 0)": {"ζ = 0": [-48, -48, -48, 0, 0, 0, 93, 93, 93, 101, 101, 110, 110, 110, 118, 118, 120, 132, 132, 132, 134, 134, 134, 161, 161, 161, 168, 168, 168, 176, 176, 178, 178, 178, 181, 181, 181, "…", 1083, 1083, 1083, 1114, 1114, 1121, 1152, 1177], "ζ = 1/2*": [17, 37, 44, 53, 66, 84, 86, 88, 99, 103, 108, 108, 109, 116, 117, "…", 1102, 1113, 1139, 1148, 1176], "ζ = 1": [-42, 61, 61, 79, 79, 87, 87, 87, 88, 88, 96, 100, 100, 107, 112, 113, 113, 116, 135, 136, 136, 136, 136, "…", 1081, 1081, 1112, 1112, 1135, 1153, 1177]}, "(ζ, ζ, ζ)": {"ζ = 0": [-48, -48, -48, 0, 0, 0, 93, 93, 93, 101, 101, 110, 110, 110, 118, 118, 120, 132, 132, 132, 134, 134, 134, 161, 161, 161, 168, 168, 168, 176, 176, 178, 178, 178, 181, 181, 181, "…", 1083, 1083, 1083, 1114, 1114, 1121, 1152, 1177], "ζ = 1/4*": [-34, -24, -24, 53, 53, 67, 79, 90, 90, 102, 102, 107, 112, 112, 116, 120, 120, 128, 128, 130, 138, 139, 139, "…", 1082, 1082, 1113, 1113, 1128, 1150, 1176], "ζ = 1/2": [33, 50, 50, 56, 71, 71, 98, 98, 99, 99, 104, 109, 112, 112, 116, 116, 126, 129, 130, 130, 134, 134, 134, "…", 1082, 1082, 1112, 1112, 1134, 1148, 1176]}}, "density_of_states": {"bin_width_cm-1": 100, "percent_of_modes": [5, 21, 14, 12, 15, 10, 4, 3, 7, 2, 3, 3], "percent_imaginary": 0.5}, "mean_frequency_cm-1": null, "zero_point_energy_meV_per_atom": null, "vibrational_entropy_J_per_K_mol_atoms": null, "isochoric_heat_capacity_J_per_K_mol_atoms": null}, "structure": {"cell": {"a": 13.852}, "sites": [["Li", "24e", 0.144, 0, 0], ["Li", "32f", 0.3718, 0.3718, 0.3718], ["Li", "48h", 0, 0.1821, 0.1821], ["P", "32f", 0.1776, 0.1776, 0.1776], ["N", "32f", 0.1123, 0.1123, 0.1123], ["N", "48g", 0.1133, 0.25, 0.25], ["Cl", "24e", 0.3162, 0, 0]], "relaxed_in": "r²SCAN", "starting_structure": "a measured one from the Crystallography Open Database"}, "ground_state": {"method": "r²SCAN", "program": "our DFT code", "energy_above_hull_meV_per_atom": 0, "magnetic_order": "none"}, "notes_on_the_results": {"notes": ["There are imaginary modes at 2 of the 3 wavevectors that were calculated. The lowest calculated mode is 48i cm⁻¹ at Γ. It has 55% of its kinetic energy on Li and 43% on Cl. Li moves furthest. So the crystal would distort at 0 K, unless zero-point motion prevents it. Heat can make such a structure stable, which harmonic phonons can't show.", "The optical frequencies at Γ are without the shift of the longitudinal modes, which takes none above the highest.", "The sums over the modes don't count as values, since they need every mode to be real. With every imaginary mode, which is 0.5% of all, taken as a real one of the same size, the sums over the zone give a mean frequency of 431 cm⁻¹, a zero-point energy of 80.1 meV per atom, and at 298 K an entropy of 17.6 and a heat capacity of 17.5 J/(K·mol of atoms). The lowest gap in the spectrum runs from 593 to 613 cm⁻¹."]}, "run_times": {"this_property": ["Our DFT code, r²SCAN single point (60 atoms, 32 k-points): 27 s on 4 vCPUs (Intel Xeon).", "Our DFT code, r²SCAN single point, 51 runs: from 16 s (60 atoms, 32 k-points) to 51 s (120 atoms, 16 k-points) on 16 vCPUs (AMD EPYC), summing to 29 min.", "Our DFT code, r²SCAN DFPT permittivity and Born charges with their ground state (60 atoms, 16 k-points, further k-points of its own for the field's response): 23 s on 16 vCPUs (AMD EPYC).", "phonopy, phonon spectrum and thermal properties from given force constants (60 atoms): 16 s on 4 vCPUs (AMD EPYC).", "phonopy, phonon density of states from given force constants (60 atoms): 6 s on 4 vCPUs (AMD EPYC).", "phonopy, phonon dispersion from given force constants (60 atoms): 4 s on 4 vCPUs (AMD EPYC).", "Together these used 7.9 vCPU-hours."]}}